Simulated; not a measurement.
{"formula": "InTe", "space_group": "R-3m", "property": "Seebeck coefficient against doping and temperature", "of": {"carriers": "electrons"}, "method": {"name": "Boltzmann equation at a constant relaxation time, on r²SCAN's bands with spin–orbit coupling and without rVV10", "program": "The DFT code and BoltzTraP2 26.3.1", "known_error": "In our tests on 18 doped crystals with gaps under 1 eV in r²SCAN, it missed 76 measured coefficients by 24 μV/K in the median, and nine in ten by under 100. Our checks add no k-points between the lines that a note describes, so a value can occasionally be off by several times what they show, above all where many bands cross near an edge, as in a supercell."}, "notes": ["Each mass is that of one parabolic band with as many electrons and the same conductivity or Seebeck coefficient. Those are of the electrons alone, and count the undoped crystal's own among them.", "The values without an axis are for grains of all orientations side by side.", "While one sign of carrier conducts, the coefficient depends on how the relaxation time changes with energy, and not on its length. The second set of values has scattering in proportion to the density of states, which in doped crystals missed measurements by more, nearly always falling short, and sometimes had the wrong sign.", "The highest power factor is sought among the dopings of 10¹⁷ to 10²¹ per cm³ that give the coefficient the carriers' own sign, and leave the Fermi level within 0.5 eV of the gap.", "Doping only moves the Fermi level in the static crystal's bands, which is crude at 10²¹ per cm³. Phonon drag and polarons are left out, and whether the crystal can be so doped or so heated isn't calculated.", "The remaining notes are on the crystal's structure and ground state.", "Without spin–orbit coupling, a narrow gap in r²SCAN+rVV10 of a compound of Sb, Te, Hg or Tl can be too wide as well as too narrow."], "caution": "Some of these results are doubtful; see the notes after them.", "structure": {"cell": {"a": 4.317, "c": 26.71}, "sites": [["In", "6c", 0, 0, 0.052], ["Te", "6c", 0, 0, 0.2298]], "relaxed_in": "r²SCAN+rVV10", "starting_structure": "a calculated one from the Alexandria database"}, "values": {"net_doping_per_cm3": [1e+18, 1e+19, 1e+20, 1e+21], "seebeck_coefficient_microvolt_per_K": {"300 K": [-429, -237, -85, -21], "600 K": [-502, -327, -149, -43], "900 K": [-194, -363, -195, -64]}, "seebeck_coefficient_with_scattering_by_density_of_states_microvolt_per_K": {"300 K": [-381, -192, -53, -1], "600 K": [-430, -274, -102, -3], "900 K": [-27, -291, -140, -9]}, "seebeck_coefficient_by_axis_microvolt_per_K": {"a": {"300 K": [-429, -237, -86, -23], "600 K": [-516, -328, -150, -47], "900 K": [-352, -375, -198, -71]}, "c": {"300 K": [-428, -236, -84, -18], "600 K": [-481, -326, -147, -35], "900 K": [-37, -344, -191, -52]}}, "conductivity_over_relaxation_time_1e18_per_ohm_m_s": {"300 K": [0.1, 1.0, 10, 75], "600 K": [0.1, 1.0, 9.7, 73], "900 K": [0.28, 0.99, 9.2, 70]}, "conductivity_over_relaxation_time_by_axis_1e18_per_ohm_m_s": {"a": {"300 K": [0.095, 0.94, 9.1, 71], "600 K": [0.093, 0.91, 8.9, 70], "900 K": [0.21, 0.9, 8.5, 68]}, "c": {"300 K": [0.12, 1.2, 12, 82], "600 K": [0.12, 1.2, 11, 79], "900 K": [0.43, 1.2, 11, 74]}}, "undoped_seebeck_coefficient_microvolt_per_K": {"300 K": 60, "600 K": -33, "900 K": -58}, "undoped_seebeck_coefficient_with_scattering_by_density_of_states_microvolt_per_K": {"300 K": 470, "600 K": 178, "900 K": 92}, "undoped_seebeck_coefficient_by_axis_microvolt_per_K": {"a": {"300 K": -532, "600 K": -338, "900 K": -262}, "c": {"300 K": 427, "600 K": 183, "900 K": 103}}, "undoped_conductivity_over_relaxation_time_1e18_per_ohm_m_s": {"300 K": 4.8e-05, "600 K": 0.025, "900 K": 0.26}, "undoped_conductivity_over_relaxation_time_by_axis_1e18_per_ohm_m_s": {"a": {"300 K": 2.7e-05, "600 K": 0.016, "900 K": 0.17}, "c": {"300 K": 8.9e-05, "600 K": 0.044, "900 K": 0.44}}, "undoped_carriers_of_each_sign_per_cm3": {"300 K": 210000000000000.0, "600 K": 1.3e+17, "900 K": 1.4e+18}, "fermi_level_above_the_conduction_band_bottom_eV": {"300 K": [-0.06, 0.0, 0.12, 0.48], "600 K": [-0.18, -0.06, 0.1, 0.47], "900 K": [-0.27, -0.14, 0.07, 0.45]}, "conductivity_mass_in_electron_masses": {"300 K": [0.27, 0.27, 0.28, 0.38], "600 K": [0.28, 0.28, 0.29, 0.39], "900 K": [0.3, 0.3, 0.31, 0.4]}, "seebeck_mass_in_electron_masses": {"300 K": [0.61, 0.61, 0.64, 0.69], "600 K": [0.63, 0.63, 0.65, 0.71], "900 K": [0.65, 0.65, 0.66, 0.73]}, "highest_power_factor_over_relaxation_time_1e10_W_per_m_K2_s": {"300 K": 7.6, "600 K": 22, "900 K": 38}, "doping_at_that_power_factor_per_cm3": {"300 K": 5e+19, "600 K": 1e+20, "900 K": 2e+20}, "seebeck_coefficient_at_that_power_factor_microvolt_per_K": {"300 K": -122, "600 K": -129, "900 K": -137}, "gap_of_these_bands_eV": 0.54}, "ground_state": {"method": "r²SCAN+rVV10", "program": "dft", "energy_above_hull_meV_per_atom": 0, "magnetic_order": "none"}, "notes_on_the_results": {"notes": ["The undoped crystal's own electrons and holes change the coefficient by 10 μV/K or more up to 10¹⁸ per cm³ at 600 K and up to 10¹⁹ at 900 K, and the second set's often at heavier doping and lower temperature too. Those values hang on the gap, and on giving electrons and holes the same relaxation time. r²SCAN usually makes a gap too narrow. HSE06 gives these bands a gap of 0.84 eV.", "The bands have a gap of 0.54 eV, against a gap of 0.64 eV without spin–orbit coupling.", "Within 0.3 eV of their bottom, the conduction bands have minima at the zone-boundary point k = (0.5, 0, 0.5) (3 valleys) and at the zone-boundary point k = (0, 0, 1.5) (one valley, 0.10 eV higher). Here k is in the reciprocal axes of the conventional cell. Valleys with a barrier of under 15 meV between them count as one. Where two bands cross, the interpolation can make the crossing look like a valley.", "The sums count the calculated bands' states within 1.2 eV of the band edges, with BoltzTraP2's limit on the Fermi function's argument (fd._FD_XMAX) set to 60. For the second set, our script finds the mean squared velocity at each energy in bins of 0.005 meV, on up to eight randomly shifted k-meshes.", "BoltzTraP2 interpolated the bands from 1,055 k-points that symmetry leaves distinct, and misses further points near the edges by about 1 meV. The crystal's lattice planes lie up to 8.9 Å apart, so each k-point near a band edge was put on a line of 16 across the zone, at right angles to those planes. As a check, the sums were repeated with lines of half as many, and with a Fourier series that is smoother from one line to the next, each time with other random shifts. That changes the given tables of Seebeck coefficients and conductivities by 2% or less, with a coefficient's size taken as at least 86 μV/K and at most 500.", "The undoped values hang on the gap, and the coefficient above all on the assumption that electrons and holes have the same relaxation time. At 600 and 900 K the two sets disagree even in its sign, so the bands alone don't settle it. At 300 K they hold only for a perfect crystal, since a real one's defects can outnumber so few carriers."]}, "run_times": {"this_property": ["r²SCAN single point, 2 runs (4 atoms): 5 s (81 k-points) and 7 s (338 k-points) on 4 vCPUs (AMD EPYC).", "r²SCAN single point with band energies, 2 runs (4 atoms, 196 k-points): 7 s (bands at 9 k-points) and 9 s (bands at 88 k-points) on 4 vCPUs (AMD EPYC).", "r²SCAN+SOC single point with band energies, 3 runs (4 atoms, 196 k-points): from 6 s (bands at 42 k-points) to 9 s (bands at 89 k-points) on 16 vCPUs (AMD EPYC), summing to 23 s.", "r²SCAN+SOC single point with band energies (4 atoms, 196 k-points, bands at 3 k-points): 10 s on 4 vCPUs (AMD EPYC).", "r²SCAN+SOC single point with band energies, 4 runs (4 atoms, 196 k-points): from 53 s (bands at 224 k-points) to 2.9 min (bands at 223 k-points) on 4 vCPUs (Intel Xeon), summing to 8.3 min.", "BoltzTraP2, band interpolation and Boltzmann transport, 3 runs (4 atoms, 5 bands): from 22 s to 52 s (both of those: 1,055 irreducible k-points) on 4 vCPUs (AMD EPYC), summing to 99 s.", "BoltzTraP2, band interpolation and search for valleys (4 atoms, 5 bands, 166 irreducible k-points): 11 s on 4 vCPUs (Intel Xeon).", "Together these used 49 vCPU-minutes."]}}